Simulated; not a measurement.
{"formula": "BaAu4Al", "space_group": "C2/m", "property": "orbital make-up of the electronic states", "method": {"name": "r²SCAN, with Löwdin's projections of the states", "program": "our DFT code", "known_error": "In our tests on 61 crystals, our DFT code and VASP agreed within 0.05 eV on a centre and 1 point on a share nine times in ten, but another choice of orbitals often changes a share by 10 to 60% of itself, and typically moves a centre by 0.1 eV, or by 0.3 for an early metal's d and 0.7 for a metal's p."}, "notes": ["Our DFT code projects the states on free atoms' orbitals, made orthogonal by Löwdin's method, and our own script averages over energy, so counts and shares are approximate.", "A shell's centre is the mean energy of the middle 80% of its filled states, over all its element's atoms, and its marks are the means around their 10% and 90% points. Its count includes its share of the bonds, so a formally empty shell has one too.", "Energies are from the Fermi level, and states are counted down to −12 eV, or −17 for Ba 5p and Al 3p. A shell may have gaps between its marks, so its centre is a mean and needn't be a level. Weight in a distant band can pull a mark far out, and the centre too.", "Densities of states are of both spins, and are converged to about 5%, except beside narrow peaks and in dips. Those at the Fermi level are averaged over about 0.1 eV, so beside a steep edge they take in its tail.", "The empty d shell of Ba is projected on for the shares, and not for the counts.", "The d shell of Ba is wide enough to take in part of the neighbours' states, so its weight at the Fermi level can be too high.", "These states are calculated without spin–orbit coupling, which would split Au 5d and Ba 5p."], "caution": "Some of these results are doubtful; see the notes after them.", "structure": {"cell": {"a": 13.295, "b": 6.357, "c": 6.522, "beta": 89.41}, "sites": [["Ba", "4i", 0.2066, 0, 0.8322], ["Au", "4g", 0, 0.2467, 0], ["Au", "4i", 0.2735, 0, 0.337], ["Au", "8j", 0.0947, 0.2214, 0.385], ["Al", "4i", 0.4591, 0, 0.3021]], "relaxed_in": "r²SCAN", "starting_structure": "a calculated one from the Alexandria database"}, "values": {"filled_shells": {"Ba 5p": {"electrons_per_atom": 6.0, "centre_eV": -13.93, "lower_mark_eV": -14.1, "upper_mark_eV": -13.6}, "Au 5d": {"electrons_per_atom": 9.7, "centre_eV": -4.6, "lower_mark_eV": -6.0, "upper_mark_eV": -3.2}, "Al 3p": {"electrons_per_atom": 2.6, "centre_eV": -3.87, "lower_mark_eV": -7.2, "upper_mark_eV": -0.5}}, "states_at_the_fermi_level_per_eV_per_atom": 0.3, "mean_states_per_eV_per_atom_in_ranges_from_the_fermi_level": {"−1.5 to 0 eV": 0.32, "−0.3 to 0 eV": 0.29, "0 to 0.3 eV": 0.31, "0 to 1.5 eV": 0.36}, "shares_at_the_fermi_level_percent": {"Al 3p": 24, "Ba 5d": 21, "Au 5d": 12, "the rest": 43}, "states_at_the_fermi_level_per_eV_per_atom_of_its_element": {"Ba 5d": 0.37, "Au 5d": 0.055, "Al 3p": 0.42}}, "ground_state": {"method": "r²SCAN", "program": "our DFT code", "energy_above_hull_meV_per_atom": 85, "magnetic_order": "none"}, "notes_on_the_results": {"notes": ["Within 1.5 eV of the Fermi level the density of states, per eV and atom and averaged over about 0.1 eV, is highest (0.42) at −1.40 eV. Within 1.5 eV of the Fermi level it is lowest (0.27) at −0.30 eV.", "The rest of the states lies in shells that aren't named, such as most elements' outer s, or in no orbital, as between the atoms. At the Fermi level it is so large that the named shells are a poor description. Most metals' empty p shells aren't projected on, so their neighbours' counts and shares take in part of that weight."]}, "run_times": {"this_property": ["Our DFT code, r²SCAN single point with density of states, 2 runs (12 atoms, 6×6×6 k-mesh, 1,440-point k-mesh for the density of states): 73 to 85 s each on 16 vCPUs (Intel Xeon).", "Of these, the runs added for the analysis of the shells (methods run: r²SCAN) used 19 vCPU-minutes.", "Of these, the runs added for the analysis of the Fermi level (methods run: r²SCAN) used 23 vCPU-minutes.", "A calculation may also rest on runs that weren't added for it."]}}